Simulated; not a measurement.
{"formula": "SrCeInBr6", "space_group": "P-31c", "property": "magnetic ordering temperature, exchange couplings and magnons", "method": {"name": "r²SCAN+U (U = 1 eV on Ce) fit to collinear orders' energies, with a classical Monte Carlo", "program": "The DFT code and UppASD 6.0.2", "known_error": "Our tests had too few crystals with such spins to give its error."}, "notes": ["These values belong to the calculated collinear order, which may well not be the real one, and another order would have others.", "The couplings are from the energies of collinear orders, with the relaxed crystal held. 9 runs were made, in cells of up to 36 atoms. The k-meshes have 9 to 18 points.", "The remaining notes are on the crystal's structure and ground state.", "In our tests on UO₂, CeO₂ and CeF₃, the gap in r²SCAN+U was about 1 to 3 eV too narrow (against the measured gaps in Chen and Kaltsoyannis, J. Phys. Chem. C 126, 11426, 2022; Lukens et al., Chemical Science, 2023; and Itoh et al., Journal of Luminescence, 2009).", "r²SCAN+U can choose the wrong magnetic order, or give one to a crystal that really has none."], "caution": "Some of these results are doubtful; see the notes after them.", "structure": {"cell": {"a": 7.782, "c": 13.687}, "sites": [["Sr", "2c", "1/3", "2/3", 0.25], ["Ce", "2d", "2/3", "1/3", 0.25], ["In", "2b", 0, 0, 0], ["Br", "12i", 0.0123, 0.3677, 0.6291]], "relaxed_in": "r²SCAN+U (U = 1 eV on Ce)", "starting_structure": "a calculated one from the Alexandria database"}, "values": {"curie_temperature_K": null}, "ground_state": {"method": "r²SCAN+U", "program": "dft", "energy_above_hull_meV_per_atom": 38, "magnetic_order": "ferromagnetic", "kind_of_order_is_decided_in_this_method": false}, "notes_on_the_results": {"notes": ["The fit is too poor for any of the figures below to be given as a value. Such a misfit comes from couplings of more than two spins, from orbitals that are filled differently in different orders, or from longer couplings than could be fitted.", "They are fitted to E = −Σ J e·e over pairs of unit vectors, so a positive J favours parallel spins. There are 2 couplings, out to 8.2 Å, which take in those of longer bonds. Of the couplings, 1 is too small to tell from none, and taken as none. The fit misses the energies by 0.00 meV per spin, where those energies span 0.01 meV per spin. The spins are Ce 1.0 μB, by the orders' net moments. Spin–orbit coupling is left out, and the functional describes the f moments of Ce badly, so what follows may be far from the truth.", "No coupling reaches 0.01 meV, so its spins are as good as free, and there are no values.", "The remaining notes are on the crystal's structure and ground state.", "The magnetic order is undecided, since the lowest states are too close to rank with confidence. The spins lie 7.8 Å or more apart and hardly couple, so they would be paramagnetic at all but the lowest temperatures."]}, "run_times": {"this_property": ["r²SCAN+U single point, 2 runs (18 atoms, 18 k-points, spin-polarised): 94 s to 2.3 min each on 4 vCPUs (Intel Xeon).", "r²SCAN+U single point, 7 runs (36 atoms, spin-polarised): from 33 s to 2.2 min (both of those: 12 k-points) on 16 vCPUs, summing to 9.0 min.", "Together these used 2.7 vCPU-hours."]}}